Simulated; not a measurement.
{"formula": "MgZrPd6", "space_group": "P4/mmm", "property": "plasma frequency and Fermi velocity", "method": {"name": "r²SCAN", "program": "The DFT code and BoltzTraP2 26.3.1", "known_error": "In our tests on 28 metals, its plasma frequencies missed the measured ones by 13% in the median and were mostly too high, most of all in the magnets Fe and FeSn, at 1.7 and 2.6 times the measured."}, "notes": ["BoltzTraP2 interpolated the bands from 165 irreducible k-points. The sums over the Fermi surface are at 300 K, without spin–orbit coupling. The plasma frequency is Drude's, unscreened. All electrons are taken to have one mean free path λ, which isn't calculated. Correlations that make electrons heavier are left out."], "structure": {"cell": {"a": 3.981, "c": 7.883}, "sites": [["Mg", "1a", 0, 0, 0], ["Zr", "1b", 0, 0, 0.5], ["Pd", "1c", 0.5, 0.5, 0], ["Pd", "1d", 0.5, 0.5, 0.5], ["Pd", "4i", 0, 0.5, 0.2494]], "relaxed_in": "r²SCAN", "starting_structure": "a calculated one from the Alexandria database"}, "values": {"plasma_frequency_eV": 4.37, "rms_fermi_velocity_1e5_m_per_s": 4.22, "resistivity_times_mean_free_path_1e-16_ohm_m2": 12.5, "lowest_plasma_frequency_eV": 3.6, "highest_plasma_frequency_eV": 4.71, "resistivity_times_mean_free_path_along_best_axis_1e-16_ohm_m2": 11.5, "resistivity_times_mean_free_path_along_worst_axis_1e-16_ohm_m2": 15.0}, "ground_state": {"method": "r²SCAN", "program": "dft", "energy_above_hull_meV_per_atom": 0, "magnetic_order": "none"}, "notes_on_the_results": {"notes": ["The plasma frequency is 4.71 eV in the ab plane and 3.60 along c, with a root mean square of 4.37. On their own k-mesh, these sums have 0.64 states per eV and atom at the Fermi level.", "The resistivity times λ is 11.5 × 10⁻¹⁶ Ω m² in the ab plane and 15.0 along c, with a harmonic mean of 12.5."]}, "run_times": {"this_property": ["r²SCAN single point with band energies, 2 runs (8 atoms, 384 k-points): 13 s (bands at 72 k-points) and 17 s (bands at 165 k-points) on 4 vCPUs (AMD EPYC).", "r²SCAN single point with band energies (8 atoms, 384 k-points, bands at 320 k-points): 12 s on 16 vCPUs (AMD EPYC).", "BoltzTraP2, band interpolation and Boltzmann transport, 2 runs (8 atoms, 6 bands): 6 s (72 irreducible k-points) and 8 s (165 irreducible k-points) on 4 vCPUs (AMD EPYC).", "Together these used 6.1 vCPU-minutes."]}}